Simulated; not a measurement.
{"material": "Be₄B on Si(001)", "family": "metallic compounds on silicon and germanium", "design": {"semiconductor": "Si", "face": "(001)", "contact": "Be4B"}, "name": "Be₄B on Si(001)", "semiconductor": "Si", "semiconductor_face": "(001)", "contact": "Be4B", "contact_structure": "relaxed from COD 1511458", "contact_space_group": "P4/nmm", "spin": "none, so any magnetic order is left out", "terminating_element": null, "segregated_element": null, "method": "Periodic cells of alternating semiconductor and contact, each with two interfaces and its own orientation of the contact, which takes the strain. The learned potential PET-MAD chose each cell's endings and arrangement. Our DFT code then relaxed all but the semiconductor's middle in r²SCAN (PAW, 480 eV). A barrier joins r²SCAN's Fermi level to the bulk's HSE06 band edges through the electrostatic potential in that middle, with spin–orbit coupling in the valence edge. It and the interface energy are means of the cell's two interfaces. The interface energy is against the bulk semiconductor and the strained contact, whose strain energy is the learned potential's, at the chemical potentials given, which are in the middle of any range that is left free, and against the pure element for any added atoms. That with no reservoir has each cell at the potentials that favour it least, of those that the two crystals allow. A relaxation has settled once its forces are under 0.12 eV/Å and the next step promises under 0.03 eV, or once they are under 0.35 eV/Å and two steps have gained under 0.03 eV.", "check_against_measurements": {"summary": "This method failed its comparison with measurements on such contacts. Against published barriers of 12 compound contacts on Si and Ge, half of them sputtered nitrides and most with one reading, it was 0.30 eV off (root mean square). The difference between two contacts was 0.36 eV off, which is worse than the 0.26 eV of predicting none, and had the right sign in only 7 of 18 pairs that differ by 0.2 eV or more. Three of the nitrides, including the worst miss, had an amorphous layer at the interface, which the calculation lacks, but it fails without them too. SiGe and interface energies are unchecked. So these values are this method's, and aren't known to be a real contact's.", "properties": {}}, "notes": ["with one cell, the barrier is that of the arrangement found, and another search could give a different one", "every interface is clean and at 0 K; the search lets the outer 3 to 4 Å of each crystal mix, which for a reactive metal can take up most or all of the contact, as that may be only 11 Å thick", "the search is short and can miss the lowest arrangement, and the barriers have no image lowering or band bending", "the k-mesh is shifted to leave out the zone's centre, so states at a band's very edge aren't sampled; a negative barrier means that the Fermi level lies in the band, and its size is rough", "VASP supplied the band edges' small steps from the k-mesh to the true extrema, and the spin–orbit shift"], "electron_barrier_eV": 0.57, "hole_barrier_eV": 0.55, "hse06_band_gap_eV": 1.12, "interface_energy_J_per_m2": 1.67, "interface_energy_with_no_reservoir_J_per_m2": 1.69, "values_are": "means over the cells", "cells_without_a_result": 0, "barrier_standard_error_eV": 0.17, "barrier_standard_error_is": "from the difference between a cell's two interfaces", "chemical_potentials_against_the_elements_eV": {"Si": 0.0, "Be": -0.01, "B": -0.04}, "cells": [{"contact_face": "(001)", "contact_strains_percent": [2.7, 2.7], "area_angstrom2": 59.2, "formula": "B21Be67Si67", "electron_barrier_eV": 0.57, "hole_barrier_eV": 0.55, "interface_energy_J_per_m2": 1.67, "rough_electron_barriers_at_the_semiconductors_upper_and_lower_faces_from_the_field_in_its_middle_eV": [0.74, 0.4], "k_mesh": [4, 4, 1], "largest_force_eV_per_angstrom": 0.068, "relaxation_settled": true, "thickest_mixed_layer_angstrom": 0.0, "contact_atoms": 88, "contact_atoms_over_3.6_angstrom_from_the_semiconductors": 51, "structure_from_the_learned_potential": {"lattice_angstrom": [[7.693, 0.0, 0.0], [0.0, 7.693, 0.0], [-1.058, 0.183, 35.619]], "species": ["Be", "Be", "Be", "Be", "Be", "Be", "Be", "Be", "Be", "Be", "B", "B", "B", "B", "B", "Be", "Be", "Be", "Be", "Be", "Be", "Be", "Be", "Be", "Be", "B", "Si", "Si", "Si", "Si", "Si", "Si", "Si", "Si", "Si", "Si", "Si", "Si", "Si", "Si", "Si", "Si", "Si", "Si", "Si", "Si", "Si", "Si", "Si", "Si", "Si", "Si", "Si", "Si", "Si", "Si", "Si", "Si", "Si", "Si", "Si", "Si", "Si", "Si", "Si", "Si", "Si", "Si", "Si", "Si", "Si", "Si", "Si", "Si", "Si", "Si", "Si", "Si", "Si", "Si", "Si", "Si", "Si", "Si", "Si", "Si", "Si", "Si", "Si", "Si", "Si", "Si", "Si", "Be", "Be", "Be", "Be", "Be", "Be", "Be", "B", "B", "B", "B", "B", "Be", "Be", "Be", "Be", "Be", "Be", "Be", "Be", "Be", "Be", "B", "B", "B", "B", "B", "Be", "Be", "Be", "Be", "Be", "Be", "Be", "Be", "Be", "Be", "Be", "Be", "Be", "Be", "Be", "Be", "Be", "Be", "Be", "Be", "Be", "Be", "Be", "Be", "Be", "Be", "Be", "Be", "Be", "Be", "B", "B", "B", "B", "B"], "cartesian_positions_angstrom": [[4.715, 7.19, -15.64], [7.132, 6.418, -15.609], [5.534, 1.81, -15.596], [1.724, 5.611, -15.59], [0.186, 1.028, -15.595], [4.03, 4.856, -15.563], [0.91, 3.329, -15.571], [3.222, 2.553, -15.559], [6.325, 4.131, -15.518], [2.447, 0.25, -15.498], [6.273, 0.245, -14.451], [0.181, 4.934, -14.406], [3.191, 6.366, -14.396], [1.706, 1.808, -14.361], [4.843, 3.3, -14.32], [4.726, 7.066, -13.577], [6.966, 6.342, -13.486], [1.593, 5.851, -13.454], [0.082, 1.158, -13.455], [3.812, 4.76, -13.435], [5.524, 1.778, -13.438], [1.133, 3.451, -13.428], [6.569, 3.914, -13.352], [3.284, 2.514, -13.363], [2.441, 0.269, -13.242], [6.17, 0.167, -12.605], [4.164, 0.304, -11.648], [0.267, 7.499, -11.58], [2.778, 3.952, -11.548], [0.284, 3.677, -11.366], [3.729, 5.912, -10.384], [3.801, 2.118, -10.242], [7.698, 5.664, -10.138], [0.104, 1.741, -10.113], [5.667, 5.739, -8.951], [5.771, 1.976, -8.894], [1.939, 5.824, -8.816], [1.984, 1.867, -8.758], [5.708, 7.692, -7.563], [5.787, 3.869, -7.501], [1.967, 3.86, -7.489], [1.931, 7.679, -7.398], [3.872, 3.845, -6.12], [3.86, -0.008, -6.099], [0.024, 3.859, -6.136], [-0.053, -0.002, -6.14], [3.846, 5.77, -4.76], [3.846, 1.923, -4.76], [0.0, 5.77, -4.76], [0.0, 1.923, -4.76], [5.77, 1.923, -3.4], [5.77, 5.77, -3.4], [1.923, 1.923, -3.4], [1.923, 5.77, -3.4], [5.77, 3.846, -2.04], [5.77, 7.693, -2.04], [1.923, 3.846, -2.04], [1.923, 7.693, -2.04], [0.0, 0.0, -0.68], [0.0, 3.846, -0.68], [3.846, 0.0, -0.68], [3.846, 3.846, -0.68], [0.0, 1.923, 0.68], [0.0, 5.77, 0.68], [3.846, 1.923, 0.68], [3.846, 5.77, 0.68], [1.923, 5.77, 2.04], [1.923, 1.923, 2.04], [5.77, 5.77, 2.04], [5.77, 1.923, 2.04], [1.923, 7.693, 3.4], [1.923, 3.846, 3.4], [5.77, 7.693, 3.4], [5.77, 3.846, 3.4], [3.846, 3.846, 4.76], [3.846, 0.0, 4.76], [0.0, 3.846, 4.76], [0.0, 0.0, 4.76], [3.82, 5.79, 6.07], [3.875, 1.9, 6.072], [7.651, 5.757, 6.184], [7.733, 1.937, 6.19], [5.734, 1.986, 7.489], [5.651, 5.81, 7.514], [1.954, 5.678, 7.474], [2.042, 1.898, 7.52], [5.077, 3.871, 8.746], [2.053, 7.595, 8.818], [5.571, 0.11, 8.91], [2.706, 3.812, 8.76], [7.654, 7.185, 9.808], [3.776, 7.425, 10.549], [7.616, 3.318, 10.803], [2.155, 2.878, 10.811], [5.544, 4.378, 10.87], [2.9, 4.879, 10.917], [4.478, 2.329, 10.922], [6.614, 1.122, 10.982], [1.272, 0.894, 10.971], [7.845, 5.518, 11.11], [4.362, 5.829, 11.784], [3.032, 1.291, 11.757], [6.033, 2.694, 11.961], [7.665, 7.406, 11.895], [1.36, 4.285, 12.0], [6.031, 6.551, 12.797], [5.202, 4.266, 13.005], [3.778, 7.336, 13.003], [2.195, 2.803, 13.051], [2.915, 5.102, 13.038], [1.484, 0.433, 13.05], [7.564, 3.508, 13.13], [6.805, 1.17, 13.095], [4.512, 1.938, 13.074], [0.678, 5.866, 13.096], [3.721, 3.524, 14.268], [0.658, 1.973, 14.295], [5.244, 0.45, 14.275], [2.189, 6.61, 14.275], [6.797, 5.044, 14.266], [2.95, 5.065, 15.195], [7.573, 3.521, 15.237], [4.485, 1.986, 15.221], [1.41, 0.44, 15.202], [6.03, 6.595, 15.106], [5.258, 4.283, 15.174], [2.194, 2.744, 15.209], [6.792, 1.219, 15.214], [3.714, 7.382, 15.197], [0.639, 5.821, 15.22], [3.727, 3.538, 16.404], [0.655, 1.97, 16.405], [5.265, 0.417, 16.392], [2.181, 6.602, 16.402], [6.763, 5.075, 16.397], [4.499, 5.815, 16.68], [1.426, 4.289, 16.687], [6.022, 2.764, 16.687], [2.936, 1.212, 16.692], [7.558, 7.365, 16.681], [2.949, 5.065, 17.892], [7.57, 3.514, 17.876], [4.494, 1.976, 17.877], [1.409, 0.438, 17.912], [6.02, 6.599, 17.891], [5.258, 4.292, 17.916], [2.186, 2.752, 17.896], [6.788, 1.208, 17.871], [3.728, 7.365, 17.865], [0.632, 5.825, 17.879], [4.479, 5.825, 18.829], [1.412, 4.282, 18.807], [6.035, 2.746, 18.809], [2.952, 1.216, 18.808], [7.564, 7.369, 18.809]]}, "structure_relaxed_in_r2scan": {"lattice_angstrom": [[7.693, 0.0, 0.0], [0.0, 7.693, 0.0], [-1.068, 0.183, 35.638]], "species": ["Be", "Be", "Be", "Be", "Be", "Be", "Be", "Be", "Be", "Be", "B", "B", "B", "B", "B", "Be", "Be", "Be", "Be", "Be", "Be", "Be", "Be", "Be", "Be", "B", "Si", "Si", "Si", "Si", "Si", "Si", "Si", "Si", "Si", "Si", "Si", "Si", "Si", "Si", "Si", "Si", "Si", "Si", "Si", "Si", "Si", "Si", "Si", "Si", "Si", "Si", "Si", "Si", "Si", "Si", "Si", "Si", "Si", "Si", "Si", "Si", "Si", "Si", "Si", "Si", "Si", "Si", "Si", "Si", "Si", "Si", "Si", "Si", "Si", "Si", "Si", "Si", "Si", "Si", "Si", "Si", "Si", "Si", "Si", "Si", "Si", "Si", "Si", "Si", "Si", "Si", "Si", "Be", "Be", "Be", "Be", "Be", "Be", "Be", "B", "B", "B", "B", "B", "Be", "Be", "Be", "Be", "Be", "Be", "Be", "Be", "Be", "Be", "B", "B", "B", "B", "B", "Be", "Be", "Be", "Be", "Be", "Be", "Be", "Be", "Be", "Be", "Be", "Be", "Be", "Be", "Be", "Be", "Be", "Be", "Be", "Be", "Be", "Be", "Be", "Be", "Be", "Be", "Be", "Be", "Be", "Be", "B", "B", "B", "B", "B"], "cartesian_positions_angstrom": [[4.72, 7.186, -15.645], [7.151, 6.411, -15.61], [5.556, 1.808, -15.602], [1.733, 5.61, -15.63], [0.197, 1.046, -15.62], [4.033, 4.856, -15.592], [0.927, 3.324, -15.586], [3.209, 2.55, -15.57], [6.352, 4.127, -15.552], [2.451, 0.258, -15.533], [6.28, 0.248, -14.463], [0.195, 4.936, -14.406], [3.219, 6.359, -14.41], [1.705, 1.814, -14.358], [4.858, 3.31, -14.302], [4.766, 7.032, -13.593], [7.007, 6.383, -13.51], [1.64, 5.805, -13.51], [0.127, 1.048, -13.506], [3.858, 4.768, -13.458], [5.512, 1.75, -13.49], [1.108, 3.449, -13.428], [6.54, 3.994, -13.36], [3.278, 2.518, -13.388], [2.442, 0.253, -13.285], [6.155, 0.17, -12.6], [4.148, 0.267, -11.662], [0.226, 7.534, -11.549], [2.756, 3.954, -11.56], [0.268, 3.674, -11.353], [3.708, 5.91, -10.377], [3.77, 2.095, -10.26], [7.695, 5.68, -10.149], [0.093, 1.751, -10.091], [5.66, 5.74, -8.958], [5.742, 1.976, -8.901], [1.925, 5.816, -8.803], [1.973, 1.872, -8.744], [5.693, 7.691, -7.572], [5.786, 3.87, -7.506], [1.965, 3.859, -7.481], [1.926, 7.676, -7.39], [3.872, 3.844, -6.12], [3.859, -0.01, -6.096], [0.02, 3.86, -6.136], [-0.063, 0.002, -6.145], [3.846, 5.77, -4.76], [3.846, 1.923, -4.76], [0.0, 5.77, -4.76], [0.0, 1.923, -4.76], [5.77, 1.923, -3.4], [5.77, 5.77, -3.4], [1.923, 1.923, -3.4], [1.923, 5.77, -3.4], [5.77, 3.846, -2.04], [5.77, 7.693, -2.04], [1.923, 3.846, -2.04], [1.923, 7.693, -2.04], [0.0, 0.0, -0.68], [0.0, 3.846, -0.68], [3.846, 0.0, -0.68], [3.846, 3.846, -0.68], [0.0, 1.923, 0.68], [0.0, 5.77, 0.68], [3.846, 1.923, 0.68], [3.846, 5.77, 0.68], [1.923, 5.77, 2.04], [1.923, 1.923, 2.04], [5.77, 5.77, 2.04], [5.77, 1.923, 2.04], [1.923, 7.693, 3.4], [1.923, 3.846, 3.4], [5.77, 7.693, 3.4], [5.77, 3.846, 3.4], [3.846, 3.846, 4.76], [3.846, 0.0, 4.76], [0.0, 3.846, 4.76], [0.0, 0.0, 4.76], [3.808, 5.785, 6.066], [3.882, 1.9, 6.078], [7.644, 5.758, 6.173], [7.73, 1.931, 6.19], [5.743, 1.983, 7.501], [5.646, 5.796, 7.493], [1.933, 5.685, 7.469], [2.043, 1.891, 7.51], [5.073, 3.88, 8.744], [2.064, 7.596, 8.817], [5.583, 0.072, 8.877], [2.698, 3.814, 8.738], [7.652, 7.187, 9.828], [3.794, 7.436, 10.547], [7.623, 3.331, 10.812], [2.137, 2.903, 10.81], [5.547, 4.37, 10.856], [2.883, 4.891, 10.927], [4.481, 2.34, 10.955], [6.634, 1.128, 11.034], [1.262, 0.92, 10.999], [7.837, 5.53, 11.136], [4.362, 5.828, 11.768], [3.025, 1.321, 11.747], [6.043, 2.698, 11.964], [7.667, 7.418, 11.912], [1.356, 4.295, 11.995], [6.026, 6.579, 12.8], [5.206, 4.271, 13.001], [3.771, 7.342, 13.004], [2.194, 2.818, 13.051], [2.908, 5.1, 13.038], [1.487, 0.434, 13.044], [7.574, 3.505, 13.14], [6.806, 1.204, 13.105], [4.498, 1.959, 13.078], [0.694, 5.858, 13.099], [3.719, 3.528, 14.254], [0.657, 1.982, 14.29], [5.247, 0.453, 14.253], [2.193, 6.613, 14.267], [6.801, 5.045, 14.254], [2.956, 5.068, 15.192], [7.57, 3.523, 15.242], [4.49, 1.989, 15.213], [1.415, 0.445, 15.196], [6.028, 6.595, 15.096], [5.26, 4.288, 15.175], [2.196, 2.748, 15.204], [6.797, 1.216, 15.214], [3.723, 7.376, 15.187], [0.64, 5.828, 15.217], [3.725, 3.533, 16.404], [0.661, 1.974, 16.403], [5.266, 0.418, 16.391], [2.189, 6.607, 16.4], [6.76, 5.084, 16.397], [4.503, 5.819, 16.691], [1.428, 4.287, 16.696], [6.02, 2.765, 16.697], [2.945, 1.221, 16.707], [7.559, 7.368, 16.69], [2.952, 5.07, 17.898], [7.57, 3.517, 17.889], [4.499, 1.976, 17.902], [1.411, 0.444, 17.912], [6.026, 6.6, 17.915], [5.258, 4.294, 17.917], [2.18, 2.753, 17.911], [6.794, 1.213, 17.879], [3.731, 7.367, 17.886], [0.648, 5.832, 17.879], [4.482, 5.825, 18.852], [1.411, 4.284, 18.838], [6.035, 2.756, 18.842], [2.946, 1.219, 18.844], [7.572, 7.375, 18.838]]}}], "run_times": ["structure search with the learned potential PET-MAD (155 atoms): 1,418 s on 16 vCPUs (AMD EPYC).", "r²SCAN relaxation in our DFT code (155 atoms): 51 s on 16 vCPUs (AMD EPYC).", "r²SCAN single point in our DFT code (155 atoms): 376 s on 16 vCPUs (Intel Xeon)."]}